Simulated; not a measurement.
{"formula": "Ca3AgBi2", "space_group": "Pnma", "property": "Bader charges", "method": {"name": "r²SCAN+rVV10, with Bader's analysis of the density", "program": "our DFT code", "known_error": "In our tests on over 100 crystals, our DFT code's and VASP's mean charges of an element differed by 0.01 e in the median, and by about 0.3 e at most, in perchlorates, where our DFT code's match a calculation with all the electrons."}, "notes": ["Sites are numbered by element in the order of the structure's list, and are given only where an element's atoms differ by 0.05 e or more.", "A Bader charge is not an oxidation state: in a salt it's usually smaller, and in an alloy it also counts how the atoms share the space.", "Our own script averages the atoms' charges, and gives any maximum of the density on a bond between two like atoms of a non-metal or metalloid to those atoms.", "The values leave out spin–orbit coupling.", "The remaining notes are on the crystal's structure and ground state.", "r²SCAN+rVV10 can choose the wrong magnetic order, or give one to a crystal that really has none."], "caution": "The crystal's structure or ground state is in some doubt; see the notes after the results.", "values": {"mean_charges_e": {"Ca": 1.36, "Ag": -0.88, "Bi": -1.6}, "charges_of_unlike_sites_e": {"Bi1": -1.75, "Bi2": -1.45}, "mean_basin_volumes_Å3": {"Ca": 16.5, "Ag": 31.1, "Bi": 49.7}}, "structure": {"cell": {"a": 12.44, "b": 4.677, "c": 12.369}, "sites": [["Ca", "4c", 0.0548, 0.25, 0.1254], ["Ca", "4c", 0.2228, 0.25, 0.7934], ["Ca", "4c", 0.3684, 0.25, 0.0561], ["Ag", "4c", 0.132, 0.25, 0.365], ["Bi", "4c", 0.3171, 0.25, 0.4992], ["Bi", "4c", 0.4924, 0.25, 0.8166]], "relaxed_in": "r²SCAN+rVV10", "starting_structure": "a calculated one from the Alexandria database"}, "ground_state": {"method": "r²SCAN+rVV10", "program": "our DFT code", "energy_above_hull_meV_per_atom": 74, "magnetic_order": "antiferromagnetic"}, "notes_on_the_results": {"notes": ["The remaining notes are on the crystal's structure and ground state.", "The ground state's band edges weren't searched for again with spin–orbit coupling, so its gap with that may be too wide.", "In r²SCAN+rVV10, a gap as narrow as this crystal's is often half the real one, or less."]}, "run_times": {"this_property": ["Our DFT code, r²SCAN+rVV10 single point with Bader charges (24 atoms, 72 k-points, spin-polarised): 2.0 min on 16 vCPUs (Intel Xeon)."]}}